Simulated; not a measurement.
{"formula": "La2Ni2GaAl", "space_group": "Pm", "property": "electric field gradients and quadrupole couplings", "method": {"name": "r²SCAN", "program": "our DFT code", "known_error": "In our tests on 74 crystals, 83 quadrupole couplings of various elements lay typically 10% from the measured ones, and within 25% four times in five, though small ones can be far off."}, "notes": ["The gradients are for atoms at rest. Vzz is the tensor's principal value of largest size. A coupling is the size of eQVzz/h, for the isotope's tabulated quadrupole moment Q (Stone, IAEA, INDC(NDS)-0833, 2021). A site's number counts its element's sites in the structure's order."], "caution": "Some of these results are doubtful; see the notes after them.", "structure": {"cell": {"a": 7.082, "b": 4.1, "c": 12.306, "beta": 89.92}, "sites": [["La", "1a", 0, 0, 0], ["La", "1a", 0.0051, 0, 0.4203], ["La", "1a", 0.1425, 0, 0.7072], ["La", "1a", 0.4987, 0, 0.9164], ["La", "1a", 0.5114, 0, 0.4994], ["La", "1a", 0.6446, 0, 0.2068], ["Ni", "1a", 0.2234, 0, 0.2102], ["Ni", "1a", 0.7223, 0, 0.7101], ["Ni", "1b", 0.2045, 0.5, 0.8795], ["Ni", "1b", 0.2222, 0.5, 0.5378], ["Ni", "1b", 0.704, 0.5, 0.0356], ["Ni", "1b", 0.7137, 0.5, 0.3725], ["Ga", "1b", 0.4961, 0.5, 0.7067], ["Ga", "1b", 0.8341, 0.5, 0.5969], ["Ga", "1b", 0.998, 0.5, 0.2119], ["Al", "1b", 0.3261, 0.5, 0.0983], ["Al", "1b", 0.3322, 0.5, 0.3213], ["Al", "1b", 0.8269, 0.5, 0.8186]], "relaxed_in": "r²SCAN", "starting_structure": "a guess, made by putting other elements into another crystal's structure, and relaxing or resizing it with learned potentials"}, "values": {"sites": {"La1": {"Vzz_1e21_V_per_m2": 16.6, "asymmetry": 0.2, "isotope": "139La", "quadrupole_coupling_size_MHz": 82.5, "highest_NQR_line_MHz": 17.6}, "La2": {"Vzz_1e21_V_per_m2": 14.8, "asymmetry": 0.33, "isotope": "139La", "quadrupole_coupling_size_MHz": 73.7, "highest_NQR_line_MHz": 15.6}, "La3": {"Vzz_1e21_V_per_m2": 13.9, "asymmetry": 0.28, "isotope": "139La", "quadrupole_coupling_size_MHz": 69.1, "highest_NQR_line_MHz": 14.7}, "La4": {"Vzz_1e21_V_per_m2": 15.7, "asymmetry": 0.16, "isotope": "139La", "quadrupole_coupling_size_MHz": 78.3, "highest_NQR_line_MHz": 16.7}, "La5": {"Vzz_1e21_V_per_m2": 15.9, "asymmetry": 0.29, "isotope": "139La", "quadrupole_coupling_size_MHz": 79.4, "highest_NQR_line_MHz": 16.9}, "La6": {"Vzz_1e21_V_per_m2": 14.0, "asymmetry": 0.29, "isotope": "139La", "quadrupole_coupling_size_MHz": 69.8, "highest_NQR_line_MHz": 14.8}, "Ni1": {"Vzz_1e21_V_per_m2": -1.74, "asymmetry": 0.86, "isotope": "61Ni", "quadrupole_coupling_size_MHz": 6.83, "highest_NQR_line_MHz": 3.81}, "Ni2": {"Vzz_1e21_V_per_m2": -1.46, "asymmetry": 0.9, "isotope": "61Ni", "quadrupole_coupling_size_MHz": 5.71, "highest_NQR_line_MHz": 3.22}, "Ni3": {"Vzz_1e21_V_per_m2": 7.32, "asymmetry": 0.28, "isotope": "61Ni", "quadrupole_coupling_size_MHz": 28.7, "highest_NQR_line_MHz": 14.5}, "Ni4": {"Vzz_1e21_V_per_m2": 7.75, "asymmetry": 0.15, "isotope": "61Ni", "quadrupole_coupling_size_MHz": 30.4, "highest_NQR_line_MHz": 15.2}, "Ni5": {"Vzz_1e21_V_per_m2": 7.29, "asymmetry": 0.32, "isotope": "61Ni", "quadrupole_coupling_size_MHz": 28.5, "highest_NQR_line_MHz": 14.5}, "Ni6": {"Vzz_1e21_V_per_m2": 7.73, "asymmetry": 0.16, "isotope": "61Ni", "quadrupole_coupling_size_MHz": 30.3, "highest_NQR_line_MHz": 15.2}, "Ga1": {"Vzz_1e21_V_per_m2": -3.93, "asymmetry": 0.72, "isotope": "69Ga", "quadrupole_coupling_size_MHz": 16.2, "highest_NQR_line_MHz": 8.79}, "Ga2": {"Vzz_1e21_V_per_m2": -3.72, "asymmetry": 0.29, "isotope": "69Ga", "quadrupole_coupling_size_MHz": 15.4, "highest_NQR_line_MHz": 7.79}, "Ga3": {"Vzz_1e21_V_per_m2": -3.8, "asymmetry": 0.58, "isotope": "69Ga", "quadrupole_coupling_size_MHz": 15.7, "highest_NQR_line_MHz": 8.28}, "Al1": {"Vzz_1e21_V_per_m2": -1.09, "asymmetry": 0.58, "Vzz_axis": "along b", "isotope": "27Al", "quadrupole_coupling_size_MHz": 3.87, "highest_NQR_line_MHz": 1.1}, "Al2": {"Vzz_1e21_V_per_m2": -0.93, "asymmetry": 0.59, "Vzz_axis": "along b", "isotope": "27Al", "quadrupole_coupling_size_MHz": 3.31, "highest_NQR_line_MHz": 0.937}, "Al3": {"Vzz_1e21_V_per_m2": -1.25, "asymmetry": 0.48, "Vzz_axis": "along b", "isotope": "27Al", "quadrupole_coupling_size_MHz": 4.43, "highest_NQR_line_MHz": 1.28}}}, "ground_state": {"method": "r²SCAN", "program": "our DFT code", "energy_above_hull_meV_per_atom": 47, "magnetic_order": "none"}, "notes_on_the_results": {"notes": ["By Löwdin's projections, Al1's p orbital along the axis of Vzz holds 0.82 electrons, and the two across it 0.75 each on average; Al2's p orbital along the axis of Vzz holds 0.82 electrons, and the two across it 0.75 each on average; Al3's p orbital along the axis of Vzz holds 0.82 electrons, and the two across it 0.74 each on average. These counts move charge from anions to cations, so they compare only between sites with like neighbours, and to about 0.03 electron. In our tests an imbalance of under 0.2 electron followed the gradient poorly.", "The gradient at Ni1, Ni2, Ni3, Ni4, Ni5 and Ni6 is less sure than the known error says. In our repeats of gradients over 0.3 × 10²¹ V/m² that passed our other checks, our DFT code's and VASP's sizes differed by over a quarter at 17 of 48 sites of Ni and 12 of 44 of Ir, against 4% of all others.", "At La1, La2, La3, La4, La5, La6, Ni1, Ni2, Ni3, Ni4, Ni5, Ni6, Ga1, Ga2 and Ga3, a coarser mesh of k-points may change the gradient by up to a quarter, or by 0.04 × 10²¹ V/m² where it is small.", "Where the asymmetry is near 1, Vzz's sign and axis say little."]}, "run_times": {"this_property": ["Our DFT code, r²SCAN single point with electric field gradients, 2 runs (18 atoms): 97 s (240 k-points) and 2.1 min (540 k-points) on 16 vCPUs (Intel Xeon).", "Our DFT code, r²SCAN single point (18 atoms, 240 k-points): 82 s on 16 vCPUs (AMD EPYC).", "Together these used 82 vCPU-minutes."]}}